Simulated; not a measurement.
{"property": "capture of carriers at a defect's level", "host": "monoclinic HfO₂", "formula": "HfO2", "space_group": "P2_1/c", "defect": "Y on a site of Hf next to an interstitial Cu", "symbol": "Y_Hf–Cu_i", "level": "(+1/0)", "series": ["Capture at the levels of Y_Hf–Cu_i in monoclinic HfO₂", "Capture at the (+1/0) level of Y_Hf in monoclinic HfO₂, alone and with a neighbouring defect", "Capture at the (+1/0) level of Cu_i in monoclinic HfO₂, alone and with a neighbouring defect"], "method": "Every value is calculated by DFT, and not measured, in our plane-wave PAW DFT code. Each is under its method's name: the screened hybrid HSE06; DD-r²SCAN, which is r²SCAN with a share of 1/ε∞ = 0.22 of unscreened exact exchange; the middle-range hybrid HISS; or plain r²SCAN, whose gap is too narrow. The cell has 144 sites, on r²SCAN's lattice, with one mean-value k-point and smooth cutoffs centred on 510 eV (HSE06 and HISS) and 540 eV (DD-r²SCAN and r²SCAN). Each charge's start came from a search of many sites, shapes and spins in r²SCAN and HSE06, on an earlier build. HSE06 relaxed those starts. To find two states that a downhill path joins, one charge's structure is then given the other charge and relaxed. Each method relaxed both states at those spins, and followed each along the line through the minima, with closed shells kept unpolarised. Lower electronic states were searched for at both minima's structures, and not at the other points. The points take a looser SCF tolerance than the default, which moved a test's energy by under 0.2 meV. Where the carrier leaves its orbital on the defect, the difference of the two curves is extended as a straight line. Levels have Kumagai and Oba's correction (Phys. Rev. B 89, 195205), and count from that method's own band edges. The ions beyond the cell are added, as a second vibration that a point charge displaces, to the relaxation energies, Huang–Rhys factors, light, barriers and cross-sections. Cross-sections follow Alkauskas, Yan and Van de Walle (Phys. Rev. B 90, 075202), on each method's anharmonic curves. All take HSE06's electron–phonon coupling with the bands within 26 meV of the edge, uncorrected for the cell's charge, and a point charge's Sommerfeld factor at HSE06's harmonic mean mass. That analysis is by our own code. There is no spin–orbit coupling, dispersion term, vibrational entropy or narrowing of the gap by vibrations.", "lab_check": {"result": "This kind missed most of the marks that were set before it was compared with measurements. Only its levels passed. The figures are HSE06's, mostly for Si, Ge and GaN, and no gate oxide or silicon nitride was checked.", "levels": "Passed in HSE06 and DD-r²SCAN, and missed in the other two. 55 of 57 were found, and missed by 0.13 eV on average (10% of the gap), and by up to 0.67. DD-r²SCAN's missed by 0.13, HISS's by 0.18 and r²SCAN's by 0.28. Differences within a host missed by 0.14 eV, which is 90% of their mean size, though those over 0.2 eV had the right sign in 93% of pairs. The only three in oxides (Ga₂O₃ and ZnO) were all about 0.4 eV too shallow (34 to 71% of their depth). HSE06's gaps of GaN and AlN are 8% too narrow, and the other hybrids' 5 to 16% too wide. Oxides' gaps may be further off.", "relaxation_energies": "Missed. 20 were too large by 0.17 eV on average (53% of the measured mean), as an offset and not a factor, and the other hybrids' were larger still. In GaN about 0.07 eV of that comes from how the measured ones are defined. Changes within a host were good to 28%, and those over 0.1 eV had the right sign in 96% of pairs. Ten phonon energies were 37% too low, largely as they leave out the ions beyond the cell.", "light": "Missed. All 16 energies were too low, by 0.45 eV on average (17%; DD-r²SCAN's missed by 12% and HISS's by 11%) and by up to 1.3 in ZnO, though changes over 0.2 eV within a host all had the right sign. Ten widths in GaN were within 11% on average, but their order was unreliable.", "cross_sections": "Missed badly. 30 of 44 got a value. The 16 that release under three times their relaxation energy were off by a median factor of 10, and by up to 10⁵. The other 14 were off by a median factor of about 6,000, and by up to 10¹⁰ or more, nearly all too low, as were all 7 at attractive centres.", "barriers": "Missed. The cross-sections' own had a value for only 11, which missed by 0.02 eV on average, or as much as their size. Of the 16 classical barriers on the curves, 8 were under 0.1 eV, and the rest were 0.12 to 2.3 eV. So a high barrier or a small cross-section here doesn't show that the real capture is slow."}, "known_error": "A random sample, of 69 levels of 25 defects, was repeated in HSE06 in a cell about twice as large, at one k-point. In gaps over 2 eV the levels moved by 0.3% of the gap on average, the relaxation energies by 1.5% of their mean and the barriers by 5% of theirs. In narrower gaps those were 1.3%, 7% and 27%, the last mostly in a few cases. Cross-sections typically moved under twofold, but at worst by over 10⁵ (in Ge). By the later, fuller set of those repeats, about one in nine distances between the minima, and one in seven Huang–Rhys factors, moved by 10% or more. Searching 26 crossings in all coordinates changed their barriers by about 20% of their mean, and lowered 5 by over 0.1 eV. In a small cell, VASP's HSE06 repeated 172 sums of the two relaxation energies to 0.3% of their mean in the wider gaps, and to 0.5% in the narrower. In one more it ended in another electronic state, and was 55% higher. A barrier that rests on an extended curve is rough. Searching 61 defects again, with three times the random moves, found a lower state at 7 of their 183 stable charges (4%).", "definitions": "Q is the mass-weighted distance along the straight line from the higher charge's minimum (x = 0) to the lower's (x = 1). A charge's relaxation energy is its energy at the other's structure above its own minimum. Its phonon energy is from the cell's curvature along Q about that minimum, and its Huang–Rhys factor counts the phonons in its relaxation. A barrier on the curves is the least classical energy at which the two states meet, with the carrier at its band's edge. Tunnelling or a crossing off the line can make a real activation energy far lower, and a repulsive centre's field adds to it. Marcus's is (released − λ)²/4λ, for the mean relaxation energy λ, where the two are within twofold. A capture is inverted if it releases more than the final charge's relaxation energy. Light's energies are vertical ones, between the level and that band's edge. They're given where they lie in the gap and both charges keep the carrier on the defect, and don't show that it glows. A width is at half height, for a Gaussian. It takes one vibration along the line for all those in the cell, and so is narrower than they would give wherever soft and stiff ones both take part. A cross-section is for direct capture by many phonons alone, into one final structure, and is the coefficient over √(3kT/m), with the density-of-states mass. It leaves out capture through excited or hydrogen-like states, other vibrations, Auger capture and light, so a real one can be far larger. The carrier is taken to be in its band, though many oxides trap holes by themselves. A host's atom between the sites, with an empty site beside it, has sometimes just swung aside by about 1 Å, with its bonds whole. A small v is a vacancy.", "notes_with_values_in_HSE06_unless_they_name_another_method": ["In this host HSE06 traps a hole with no defect, about 0.11 eV from its band's edge. So a defect binds one only by as much as its level is deeper than that.", "Some of these results are doubtful; see the notes after them."], "band_gap_eV": {"HSE06": 5.72, "DD-r²SCAN": 6.58, "HISS": 6.58, "r²SCAN": 4.59}, "level_above_valence_band_eV": {"HSE06": 2.72, "DD-r²SCAN": 3.32, "HISS": 3.28, "r²SCAN": 1.96}, "distance_between_the_minima_u½Å": {"HSE06": 6.75, "DD-r²SCAN": 6.58, "HISS": 6.59, "r²SCAN": 6.7}, "longest_move_of_an_atom_Å": {"HSE06": 0.71, "DD-r²SCAN": 0.69, "HISS": 0.69, "r²SCAN": 0.7}, "part_of_each_relaxation_energy_from_ions_beyond_the_cell_eV": 0.28, "states": [{"charge": 1, "net_spin_μB": 1, "structure_in_HSE06": "One Cu lies between the sites, with 4 O at 1.90 to 1.92 Å and 2 Hf at 2.55 Å. One Y lies on a 7-fold site of Hf, with 7 O at 2.15 to 2.33 Å. Those two atoms are 3.00 Å apart.", "relaxation_energy_eV": {"HSE06": 1.85, "DD-r²SCAN": 1.91, "HISS": 1.99, "r²SCAN": 1.63}, "phonon_energy_meV": {"HSE06": 22, "DD-r²SCAN": 23, "HISS": 23, "r²SCAN": 22}, "Huang_Rhys_factor": {"HSE06": 75.0, "DD-r²SCAN": 75.0, "HISS": 78.0, "r²SCAN": 65.0}}, {"charge": 0, "net_spin_μB": 0, "structure_in_HSE06": "One Cu lies between the sites, with 5 O at 1.95 to 2.44 Å and 3 Hf at 2.49 to 2.77 Å. One Y lies on a 7-fold site of Hf, with 7 O at 2.16 to 2.33 Å. Those two atoms are 3.06 Å apart.", "relaxation_energy_eV": {"HSE06": 1.43, "DD-r²SCAN": 1.45, "HISS": 1.52, "r²SCAN": 1.31}, "phonon_energy_meV": {"HSE06": 18, "DD-r²SCAN": 18, "HISS": 18, "r²SCAN": 18}, "Huang_Rhys_factor": {"HSE06": 68.0, "DD-r²SCAN": 69.0, "HISS": 72.0, "r²SCAN": 61.0}}], "electron_capture": {"reaction": "Y_Hf–Cu_i(+1) + e⁻ → Y_Hf–Cu_i(0)", "centre": "attractive", "energy_released_eV": {"HSE06": 3.0, "DD-r²SCAN": 3.26, "HISS": 3.29, "r²SCAN": 2.63}, "Marcus's_barrier_eV": {"HSE06": 0.28, "DD-r²SCAN": 0.37, "HISS": 0.34, "r²SCAN": 0.23}, "emitted_light_eV": {"HSE06": 1.58, "DD-r²SCAN": 1.8, "HISS": 1.77, "r²SCAN": 1.32}, "its_width_at_0_K_eV": {"HSE06": 0.43, "DD-r²SCAN": 0.44, "HISS": 0.45, "r²SCAN": 0.41}, "absorbed_light_that_frees_the_carrier_eV": {"HSE06": 4.85, "DD-r²SCAN": 5.17, "HISS": 5.28, "r²SCAN": 4.25}, "doubts_on_the_cross_section": "An attractive centre often captures much faster through its hydrogen-like states.", "direct_multiphonon_cross_section_at_300_K_cm²": {"HSE06": 1.1e-21, "DD-r²SCAN": 1.4e-23, "HISS": 4.5e-23, "r²SCAN": 6e-20}, "its_range_among_the_hybrids_in_decades": 1.9, "in_HSE06": {"coupling_eV_per_u½Å": 0.0098, "coupling_taken_at": "Y_Hf–Cu_i(0)", "Sommerfeld_factor_at_300_K": 10.0, "coefficient_at_300_K_cm³_per_s": 1e-14, "cross_section_cm²": {"150 K": 3.8e-22, "450 K": 5.2e-21}, "its_activation_energy_near_300_K_eV": 0.08}}, "hole_capture": {"reaction": "Y_Hf–Cu_i(0) + h⁺ → Y_Hf–Cu_i(+1)", "centre": "neutral", "energy_released_eV": {"HSE06": 2.72, "DD-r²SCAN": 3.32, "HISS": 3.28, "r²SCAN": 1.96}, "barrier_rests_on_an_extended_curve_in": "DD-r²SCAN, HISS and r²SCAN", "barrier_on_the_curves_eV": {"r²SCAN": 0.03}, "Marcus's_barrier_eV": {"HSE06": 0.18, "DD-r²SCAN": 0.4, "HISS": 0.33, "r²SCAN": 0.04}, "emitted_light_eV": {"HSE06": 0.87, "DD-r²SCAN": 1.41, "HISS": 1.3, "r²SCAN": 0.33}, "its_width_at_0_K_eV": {"HSE06": 0.46, "DD-r²SCAN": 0.48, "HISS": 0.48}, "absorbed_light_that_frees_the_carrier_eV": {"HSE06": 4.14, "DD-r²SCAN": 4.78, "HISS": 4.8, "r²SCAN": 3.27}, "direct_multiphonon_cross_section_at_300_K_cm²": {"HSE06": 9.5e-18, "DD-r²SCAN": 5.1e-21, "HISS": 4.3e-20, "r²SCAN": 9.4e-16}, "its_range_among_the_hybrids_in_decades": 3.3, "in_HSE06": {"coupling_eV_per_u½Å": 0.0037, "coupling_taken_at": "Y_Hf–Cu_i(+1)", "Sommerfeld_factor_at_300_K": 1.0, "coefficient_at_300_K_cm³_per_s": 6.2e-11, "cross_section_cm²": {"150 K": 4.3e-18, "450 K": 2e-17}, "its_activation_energy_near_300_K_eV": 0.04}}, "agreement_between_methods": {"the_level_lies": {"in the gap's lower half": "HSE06, HISS and r²SCAN", "in the gap's upper half": "DD-r²SCAN"}, "the_lower_barrier_on_the_curves_is": {"the hole's": "HSE06, DD-r²SCAN, HISS and r²SCAN"}, "the_electron's_capture_is": {"inverted": "HSE06, DD-r²SCAN, HISS and r²SCAN"}, "the_hole's_capture_is": {"inverted": "HSE06, DD-r²SCAN, HISS and r²SCAN"}, "range_of_λ_among_the_hybrids_as_percent_of_its_mean": 7}, "atoms_in_HSE06": {"orbital_that_takes_the_carrier": "By Löwdin's projections at x = 0.5 and one k-point, which can make like atoms differ, it has 59% on Cu1 (mostly d), 10% on O1 (mostly p), 9% on O3 (mostly p), 8% on O4 (mostly p) and 7% on O2 (mostly p), and 1% on the half of the atoms that is furthest from the defect.", "bonds_and_near_distances_that_change_most_Å_from_+1_to_0": ["O11–Cu1 2.654 → 2.049", "Hf3–Cu1 3.315 → 2.767", "O3–Cu1 1.909 → 2.444", "O2–Cu1 1.907 → 2.213", "Hf1–O3 2.191 → 2.102", "O12–Hf1 2.088 → 2.165"], "columns": "atom | place at x = 0, in Å from the defect's middle | move to x = 1, in Å | moments at x = 0 and 1, in μB | Bader charges likewise", "nearest_atoms": ["Cu1 | -0.64 1.24 -0.55 | -0.49 -0.39 -0.34 | 0.64 0.00 | 1.09 0.63", "Y1 | 0.64 -1.24 0.55 | -0.02 0.03 -0.01 | 0.00 0.00 | 2.26 2.26", "O1 | -0.18 -0.38 -1.42 | 0.13 -0.24 -0.17 | 0.08 0.00 | -1.32 -1.35", "O2 | -0.67 0.48 1.20 | 0.02 0.00 0.03 | 0.08 0.00 | -1.33 -1.36", "O3 | -1.14 2.90 0.26 | -0.03 0.09 0.04 | 0.09 0.00 | -1.32 -1.36", "O4 | -0.64 2.06 -2.29 | 0.01 0.04 -0.06 | 0.08 0.00 | -1.33 -1.35", "O5 | -1.23 -2.27 0.20 | -0.01 0.00 -0.01 | 0.00 0.00 | -1.37 -1.37", "O6 | 1.32 -2.71 2.03 | -0.01 0.01 -0.01 | 0.00 0.00 | -1.41 -1.41", "O7 | 1.76 -2.78 -0.70 | 0.00 -0.01 0.01 | 0.00 0.00 | -1.41 -1.41", "O8 | 1.74 -0.06 2.20 | 0.02 0.00 0.01 | 0.00 0.00 | -1.42 -1.42", "O9 | 2.27 0.00 -0.56 | -0.01 0.02 0.03 | 0.00 0.00 | -1.41 -1.41", "Hf1 | -2.54 1.45 1.13 | 0.12 0.06 0.00 | 0.00 0.00 | 2.72 2.69", "Hf2 | 1.27 0.98 -2.23 | -0.09 0.02 0.08 | 0.00 0.00 | 2.72 2.72", "O10 | 1.67 2.47 -0.70 | 0.01 0.02 0.01 | 0.00 0.00 | -1.41 -1.41", "O11 | -2.97 -0.01 -0.41 | 0.04 0.02 -0.03 | 0.00 0.00 | -1.41 -1.39", "O12 | -3.42 -0.10 2.21 | 0.02 0.01 -0.02 | 0.00 0.00 | -1.40 -1.41"]}, "curves_in_HSE06": {"columns": "x | Q in u½Å | the cell's energy in eV above its own minimum, of Y_Hf–Cu_i(+1) | of Y_Hf–Cu_i(0). Brackets mark a point that the curve leaves out, as one charge's electrons are changing their state there or before it, and a dash one that wasn't obtained.", "points": ["-0.88 | -5.93 | 2.575 | 4.487", "-0.65 | -4.41 | 1.403 | 3.325", "-0.44 | -3.00 | 0.621 | 2.435", "-0.25 | -1.66 | 0.177 | 1.766", "0.00 | 0.00 | 0.000 | 1.143", "0.17 | 1.13 | 0.068 | 0.813", "0.33 | 2.25 | 0.248 | 0.541", "0.50 | 3.38 | 0.509 | 0.321", "0.67 | 4.50 | 0.826 | 0.153", "0.83 | 5.63 | 1.181 | 0.042", "1.00 | 6.75 | 1.564 | 0.000", "1.31 | 8.86 | 2.350 | 0.198", "1.53 | 10.31 | (2.999) | 0.649", "1.73 | 11.71 | – | 1.443", "1.93 | 13.06 | – | 2.638"]}, "host_crystal": {"primitive_cell_Å": ["5.1136 0.0000 -0.0068", "0.0000 5.1816 0.0000", "-0.8647 0.0000 5.2237"], "supercell_matrix": [[-1, 2, -1], [1, 2, 1], [2, -1, -1]], "nearest_image_Å": 12.4, "means_over_directions_in_r²SCAN": {"optical_permittivity": 4.55, "static_permittivity": 17.6, "mean_longitudinal_optical_phonon_meV": 83}, "masses_of_one_band_and_valley_in_HSE06": {"electron": {"density_of_states": 1.6, "harmonic_mean": 1.3}, "hole": {"density_of_states": 3.1, "harmonic_mean": 2.7}}}, "notes_on_the_results": {"notes_with_values_in_HSE06_unless_they_name_another_method": ["In HSE06, DD-r²SCAN, HISS and r²SCAN an atom moves by over 0.6 Å, so one straight vibration describes the change only roughly."]}, "run_times": ["HSE06 relaxation and search for lower electronic states in our DFT code, 3 runs (145 atoms): 33 to 40 s each on one H100.", "HSE06 in our DFT code: both charges' relaxations, the points of both curves, and the searches for lower electronic states (145 atoms): 264 s on one H100.", "HSE06 relaxation of the perfect supercell, and band edges in the primitive cell, in our DFT code (144 atoms): 19 s on one H200.", "HSE06 electron–phonon couplings with the band edges in our DFT code (145 atoms): 188 s on one H100.", "DD-r²SCAN in our DFT code: both charges' relaxations, the points of both curves, and the searches for lower electronic states (145 atoms): 415 s on one H100.", "DD-r²SCAN relaxation of the perfect supercell, and band edges in the primitive cell, in our DFT code (144 atoms): 17 s on one H200.", "HISS in our DFT code: both charges' relaxations, the points of both curves, and the searches for lower electronic states (145 atoms): 306 s on one H100.", "HISS relaxation of the perfect supercell, and band edges in the primitive cell, in our DFT code (144 atoms): 49 s on one H200.", "r²SCAN in our DFT code: both charges' relaxations, the points of both curves, and the searches for lower electronic states (145 atoms): 1,459 s on 32 vCPUs (AMD EPYC 9755).", "r²SCAN relaxation of the perfect supercell, and band edges in the primitive cell, in our DFT code (144 atoms): 20 s on 32 vCPUs (AMD EPYC)."]}